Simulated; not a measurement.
{"formula": "KVBr2F4", "space_group": "C2/m", "property": "refractive index and optical absorption", "method": {"name": "r²SCAN+rVV10 by independent particles, moved to HSE06's gap, without excitons, local fields, phonons or spin–orbit coupling", "program": "dft", "known_error": "In our tests on 54 crystals with direct gaps over 1.2 eV, it missed the refractive index measured below the gap by 3% on average, while Abbe numbers were about a quarter too high, and absorption near the edge was often only half the measured."}, "notes": ["The onsets share the error of HSE06's gap. We have no test on such crystals, and in our tests on other compounds of early transition metals HSE06 was usually wider than the measured gap, mostly an edge of absorption, by 0.4 to 1.0 eV.", "Coordinates of k are in the reciprocal axes of the conventional cell."], "caution": "The crystal's structure or ground state is in some doubt; see the notes after the results.", "structure": {"cell": {"a": 10.761, "b": 5.866, "c": 5.652, "beta": 118.41}, "sites": [["K", "2a", 0, 0, 0], ["V", "2d", 0, 0.5, 0.5], ["Br", "4i", 0.3296, 0, 0.6669], ["F", "8j", 0.0984, 0.2837, 0.7384]], "relaxed_in": "r²SCAN+rVV10", "starting_structure": "a calculated one, made by putting other elements into a structure from the Materials Project or the Crystallography Open Database and relaxing it with the learned potential PET-OMat"}, "values": {"refractive_index_at_long_wavelengths": 2.24, "electronic_permittivity": 5.01, "refractive_index_at_589_nm": 1.81, "refractive_index_at_589_nm_by_polarisation": {"at 5° from a": 2.07, "along b": 1.72, "nearly perpendicular to the ab plane": 2.02}, "birefringence_at_long_wavelengths": 0.816, "birefringence_at_589_nm": 0.349, "abbe_number": null, "onset_of_direct_absorption_at_1_per_μm_eV": 1.72, "onset_above_band_gap_eV": 0.0, "onset_of_direct_absorption_at_10_per_μm_eV": 1.75, "direct_absorption_at_589_nm_per_μm": 29, "efficiency_of_an_ideal_solar_cell_0.5_μm_thick_by_direct_absorption_percent": 28.6}, "ground_state": {"method": "r²SCAN+rVV10", "program": "dft", "energy_above_hull_meV_per_atom": 100, "magnetic_order": "none"}, "notes_on_the_results": {"notes": ["Every transition is moved up by 0.68 eV, which makes the least direct gap 1.72 eV, as in HSE06. That is also its band gap.", "The transition across r²SCAN+rVV10's least direct gap, at the zone-boundary point k = (0, 0, 0.5), is weak: its Kane energy 2|p|²/m is 0.36 eV, as a mean over polarisations. No transition at that point up to 3.0 eV higher has a mean Kane energy of 1 eV. But absorption is strong just above that gap, so the transition across the least direct gap doesn't describe the edge.", "Some polarisation reaches 1 per μm at 1.72 eV, and at 1.82 eV all of them do, a spread of 0.10 eV. The first polarisation lies at 11° from a and the last at 38° from c, 89° apart.", "Up to 9 eV, the mean ε₂, smoothed by 0.1 eV, has 6 peaks, of which the lowest in energy and the most prominent are 8.9 at 1.9 eV, 10 at 4.8 eV, 3.8 at 5.5 eV and 2.3 at 8.6 eV.", "Light of 589 nm lies above the direct gap, so the index there is the real part of a complex one, which we haven't tested and which can change fast with the wavelength. The mean index doesn't rise from 656 nm to 486, where it is 2.85 and 1.61, so it has no Abbe number.", "Sunlight (AM1.5G) offers 22.0 mA/cm² above the band gap of 1.72 eV, of which a film 500 nm thick on a mirror, with no reflection at its front, absorbs 21.9. With only the radiative loss of a perfect absorber with that gap, a film's efficiency would be 28.6%.", "The remaining notes are on the crystal's structure and ground state.", "The crystal's strongest bonds, judged by their lengths, formed layers before its relaxation, and now form a three-dimensional network.", "At its size, the gap in r²SCAN+rVV10 is typically 20 to 40% too narrow, by our tests, and can be under half the real one."]}, "run_times": {"this_property": ["HSE06 single point with band energies (8 atoms, 5×5×5 k-mesh, bands at 7 k-points): 17 s on 16 vCPUs (Intel Xeon).", "r²SCAN+rVV10 single point with independent-particle optics (8 atoms, 120 k-points, 60-point k-mesh for the optics, 68 bands, k·p interpolation between the k-points): 31 s on 4 vCPUs (Intel Xeon).", "r²SCAN+rVV10 single point with independent-particle optics (8 atoms, 120 k-points, 1 k-point for the optics, 17 empty bands): 24 s on 4 vCPUs (Intel Xeon).", "Together these used 8.2 vCPU-minutes."]}}